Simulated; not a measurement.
{"series": "A free film of a compound in the phase monoclinic (P2₁/c) with (011) faces, 8 layers of cations thick, at its crystal's own lattice, with 1 × (O replaced by NH) on each face of the cell", "what_changes": "the compound", "about": "These values are gathered from the members' own records, and the series may have further members that aren't given here. A pair of members is compared in the methods that have both. The methods disagree on it if two put it in opposite orders, each by more than any stated margin, and it's otherwise too close to tell if one is within that margin. Signs are counted likewise. A percentage is null where the mean size is within the margin. Agreement between methods doesn't show that they're right.", "quantities": [{"quantity": "the mean surface energy of its two faces, against free NH3 and H2O at 0 K, in J/m²", "methods_and_checks": ["Single points, in VASP unless another code is named, on r²SCAN+rVV10 structures that the learned potential PET-MAD searched, at 0 K with static nuclei. One-shot HSE06 is HSE06's energy and levels on r²SCAN+rVV10's orbitals, without self-consistency. It hasn't been checked against measurements. A search with twice the effort, from another seed, found a lower form, by over 0.02 J/m², in 3 of 34 films with an ending or moved ions that keep their phase. The largest gain was 0.09 J/m², or 8% of their mean surface energy. The records give the forms so found, but a film with no such start may have missed as much."], "members": [{"member": "HfO2", "r²SCAN+rVV10": 2.403, "r²SCAN": 2.187, "PBEsol": 2.032, "LDA": 2.241, "one-shot HSE06": 2.017, "HSE06": 2.013}, {"member": "ZrO2", "r²SCAN+rVV10": 2.243, "r²SCAN": 2.045, "PBEsol": 1.916, "LDA": 2.126, "one-shot HSE06": 1.914, "HSE06": 1.916}, {"member": "Hf0.5Zr0.5O2", "r²SCAN+rVV10": 2.318, "r²SCAN": 2.111, "PBEsol": 1.97, "LDA": 2.179, "one-shot HSE06": 1.962, "HSE06": 1.961}], "agreement": {"margin": 0.02, "all methods": {"on_each_member's_sign": {"agree": 3, "disagree": 0}, "on_each_pair's_order": {"agree": 3, "disagree": 0}}, "r²SCAN against r²SCAN+rVV10": {"on_each_member's_sign": {"agree": 3, "disagree": 0}, "on_each_pair's_order": {"agree": 3, "disagree": 0}, "mean_difference": -0.207, "mean_absolute_difference_as_percent_of_the_mean_size": 8.9, "mean_absolute_difference_in_changes_between_members_as_percent_of_their_mean_size": 11.3}, "PBEsol against r²SCAN+rVV10": {"on_each_member's_sign": {"agree": 3, "disagree": 0}, "on_each_pair's_order": {"agree": 3, "disagree": 0}, "mean_difference": -0.349, "mean_absolute_difference_as_percent_of_the_mean_size": 15.0, "mean_absolute_difference_in_changes_between_members_as_percent_of_their_mean_size": 27.5}, "LDA against r²SCAN+rVV10": {"on_each_member's_sign": {"agree": 3, "disagree": 0}, "on_each_pair's_order": {"agree": 3, "disagree": 0}, "mean_difference": -0.139, "mean_absolute_difference_as_percent_of_the_mean_size": 6.0, "mean_absolute_difference_in_changes_between_members_as_percent_of_their_mean_size": 28.1}, "one-shot HSE06 against r²SCAN+rVV10": {"on_each_member's_sign": {"agree": 3, "disagree": 0}, "on_each_pair's_order": {"agree": 3, "disagree": 0}, "mean_difference": -0.357, "mean_absolute_difference_as_percent_of_the_mean_size": 15.4, "mean_absolute_difference_in_changes_between_members_as_percent_of_their_mean_size": 35.6}, "HSE06 against r²SCAN+rVV10": {"on_each_member's_sign": {"agree": 3, "disagree": 0}, "on_each_pair's_order": {"agree": 3, "disagree": 0}, "mean_difference": -0.358, "mean_absolute_difference_as_percent_of_the_mean_size": 15.4, "mean_absolute_difference_in_changes_between_members_as_percent_of_their_mean_size": 39.4}}}, {"quantity": "the film's energy over the compound's usual crystal, against free NH3 and H2O at 0 K, in meV per cation", "methods_and_checks": ["Single points, in VASP unless another code is named, on r²SCAN+rVV10 structures that the learned potential PET-MAD searched, at 0 K with static nuclei. One-shot HSE06 is HSE06's energy and levels on r²SCAN+rVV10's orbitals, without self-consistency. It hasn't been checked against measurements. A search with twice the effort, from another seed, found a lower form, by over 0.02 J/m², in 3 of 34 films with an ending or moved ions that keep their phase. The largest gain was 0.09 J/m², or 8% of their mean surface energy. The records give the forms so found, but a film with no such start may have missed as much."], "members": [{"member": "HfO2", "r²SCAN+rVV10": 698.9, "r²SCAN": 635.9, "PBEsol": 590.9, "LDA": 651.7, "one-shot HSE06": 586.6, "HSE06": 585.4}, {"member": "ZrO2", "r²SCAN+rVV10": 663.9, "r²SCAN": 605.3, "PBEsol": 567.1, "LDA": 629.2, "one-shot HSE06": 566.6, "HSE06": 567.0}, {"member": "Hf0.5Zr0.5O2", "r²SCAN+rVV10": 679.9, "r²SCAN": 619.2, "PBEsol": 577.8, "LDA": 639.0, "one-shot HSE06": 575.4, "HSE06": 575.1}], "agreement": {"margin": 3.0, "all methods": {"on_each_member's_sign": {"agree": 3, "disagree": 0}, "on_each_pair's_order": {"agree": 3, "disagree": 0}}, "r²SCAN against r²SCAN+rVV10": {"on_each_member's_sign": {"agree": 3, "disagree": 0}, "on_each_pair's_order": {"agree": 3, "disagree": 0}, "mean_difference": -60.8, "mean_absolute_difference_as_percent_of_the_mean_size": 8.9, "mean_absolute_difference_in_changes_between_members_as_percent_of_their_mean_size": 12.6}, "PBEsol against r²SCAN+rVV10": {"on_each_member's_sign": {"agree": 3, "disagree": 0}, "on_each_pair's_order": {"agree": 3, "disagree": 0}, "mean_difference": -102.0, "mean_absolute_difference_as_percent_of_the_mean_size": 15.0, "mean_absolute_difference_in_changes_between_members_as_percent_of_their_mean_size": 32.0}, "LDA against r²SCAN+rVV10": {"on_each_member's_sign": {"agree": 3, "disagree": 0}, "on_each_pair's_order": {"agree": 3, "disagree": 0}, "mean_difference": -40.9, "mean_absolute_difference_as_percent_of_the_mean_size": 6.0, "mean_absolute_difference_in_changes_between_members_as_percent_of_their_mean_size": 35.7}, "one-shot HSE06 against r²SCAN+rVV10": {"on_each_member's_sign": {"agree": 3, "disagree": 0}, "on_each_pair's_order": {"agree": 3, "disagree": 0}, "mean_difference": -105.0, "mean_absolute_difference_as_percent_of_the_mean_size": 15.4, "mean_absolute_difference_in_changes_between_members_as_percent_of_their_mean_size": 42.9}, "HSE06 against r²SCAN+rVV10": {"on_each_member's_sign": {"agree": 3, "disagree": 0}, "on_each_pair's_order": {"agree": 3, "disagree": 0}, "mean_difference": -105.0, "mean_absolute_difference_as_percent_of_the_mean_size": 15.4, "mean_absolute_difference_in_changes_between_members_as_percent_of_their_mean_size": 47.4}}}, {"quantity": "the film's gap, in eV", "methods_and_checks": ["Single points, in VASP unless another code is named, on r²SCAN+rVV10 structures that the learned potential PET-MAD searched, at 0 K with static nuclei. One-shot HSE06 is HSE06's energy and levels on r²SCAN+rVV10's orbitals, without self-consistency. The crystals' ionisation energies in HSE06, one-shot or self-consistent, against 9 from photoemission on oxides and GaN: 7% off on average (our mark is 10%), and 3 are too large in size; the changes between them are 71% off (mark 50%), and 24 of 27 go the right way. This missed our marks. A search with twice the effort, from another seed, found a lower form, by over 0.02 J/m², in 3 of 34 films with an ending or moved ions that keep their phase. The largest gain was 0.09 J/m², or 8% of their mean surface energy. The records give the forms so found, but a film with no such start may have missed as much. With hydrogen on the faces, the levels depend on which of several nearly tied arrangements is lowest. In 33 of our first 94 watered films with several forms, those within 0.1 eV of each other differed by over 0.5 eV in the vacuum's step, and by up to 1.9 eV, or 30% of an ionisation energy. One-shot gaps are wider than self-consistent ones by 10% in TiO2, 32% in CeO2, and within 5% of them in our other compounds that had both."], "members": [{"member": "HfO2", "r²SCAN+rVV10": 4.4, "one-shot HSE06": 5.4, "HSE06": 5.29}, {"member": "ZrO2", "r²SCAN+rVV10": 3.93, "one-shot HSE06": 5.02, "HSE06": 4.95}, {"member": "Hf0.5Zr0.5O2", "r²SCAN+rVV10": 4.08, "one-shot HSE06": 5.18, "HSE06": 5.09}], "agreement": {"margin": 0.05, "all methods": {"on_each_member's_sign": {"agree": 3, "disagree": 0}, "on_each_pair's_order": {"agree": 3, "disagree": 0}}, "one-shot HSE06 against r²SCAN+rVV10": {"on_each_member's_sign": {"agree": 3, "disagree": 0}, "on_each_pair's_order": {"agree": 3, "disagree": 0}, "mean_difference": 1.06, "mean_absolute_difference_as_percent_of_the_mean_size": 25.7, "mean_absolute_difference_in_changes_between_members_as_percent_of_their_mean_size": 21.3}, "HSE06 against r²SCAN+rVV10": {"on_each_member's_sign": {"agree": 3, "disagree": 0}, "on_each_pair's_order": {"agree": 3, "disagree": 0}, "mean_difference": 0.973, "mean_absolute_difference_as_percent_of_the_mean_size": 23.5, "mean_absolute_difference_in_changes_between_members_as_percent_of_their_mean_size": 27.7}}}, {"quantity": "the crystal's ionisation energy through the film's faces, as their mean, in eV", "methods_and_checks": ["Single points, in VASP unless another code is named, on r²SCAN+rVV10 structures that the learned potential PET-MAD searched, at 0 K with static nuclei. One-shot HSE06 is HSE06's energy and levels on r²SCAN+rVV10's orbitals, without self-consistency. The crystals' ionisation energies in HSE06, one-shot or self-consistent, against 9 from photoemission on oxides and GaN: 7% off on average (our mark is 10%), and 3 are too large in size; the changes between them are 71% off (mark 50%), and 24 of 27 go the right way. This missed our marks. A search with twice the effort, from another seed, found a lower form, by over 0.02 J/m², in 3 of 34 films with an ending or moved ions that keep their phase. The largest gain was 0.09 J/m², or 8% of their mean surface energy. The records give the forms so found, but a film with no such start may have missed as much. With hydrogen on the faces, the levels depend on which of several nearly tied arrangements is lowest. In 33 of our first 94 watered films with several forms, those within 0.1 eV of each other differed by over 0.5 eV in the vacuum's step, and by up to 1.9 eV, or 30% of an ionisation energy. One-shot gaps are wider than self-consistent ones by 10% in TiO2, 32% in CeO2, and within 5% of them in our other compounds that had both."], "members": [{"member": "HfO2", "r²SCAN+rVV10": 6.4, "one-shot HSE06": 7.14, "HSE06": 7.06}, {"member": "ZrO2", "r²SCAN+rVV10": 6.33, "one-shot HSE06": 7.06, "HSE06": 6.98}, {"member": "Hf0.5Zr0.5O2", "r²SCAN+rVV10": 6.36, "one-shot HSE06": 7.09, "HSE06": 7.0}], "agreement": {"margin": 0.05, "all methods": {"on_each_member's_sign": {"agree": 3, "disagree": 0}, "on_each_pair's_order": {"agree": 1, "disagree": 0, "too_close_to_tell": 2}}, "one-shot HSE06 against r²SCAN+rVV10": {"on_each_member's_sign": {"agree": 3, "disagree": 0}, "on_each_pair's_order": {"agree": 1, "disagree": 0, "too_close_to_tell": 2}, "mean_difference": 0.733, "mean_absolute_difference_as_percent_of_the_mean_size": 11.5, "mean_absolute_difference_in_changes_between_members_as_percent_of_their_mean_size": null}, "HSE06 against r²SCAN+rVV10": {"on_each_member's_sign": {"agree": 3, "disagree": 0}, "on_each_pair's_order": {"agree": 1, "disagree": 0, "too_close_to_tell": 2}, "mean_difference": 0.65, "mean_absolute_difference_as_percent_of_the_mean_size": 10.2, "mean_absolute_difference_in_changes_between_members_as_percent_of_their_mean_size": null}}}, {"quantity": "the energy of the change from the bare film, against free NH3 and H2O at 0 K, in eV for each (O replaced by NH)", "methods_and_checks": ["Single points, in VASP unless another code is named, on r²SCAN+rVV10 structures that the learned potential PET-MAD searched, at 0 K with static nuclei. One-shot HSE06 is HSE06's energy and levels on r²SCAN+rVV10's orbitals, without self-consistency. It hasn't been checked against measurements. A search with twice the effort, from another seed, found a lower form, by over 0.02 J/m², in 3 of 34 films with an ending or moved ions that keep their phase. The largest gain was 0.09 J/m², or 8% of their mean surface energy. The records give the forms so found, but a film with no such start may have missed as much."], "members": [{"member": "HfO2", "r²SCAN+rVV10": 0.976, "r²SCAN": 1.012, "PBEsol": 0.925, "LDA": 0.951, "one-shot HSE06": 0.937, "HSE06": 0.938}, {"member": "ZrO2", "r²SCAN+rVV10": 1.046, "r²SCAN": 1.08, "PBEsol": 1.009, "LDA": 1.034, "one-shot HSE06": 1.014, "HSE06": 1.018}, {"member": "Hf0.5Zr0.5O2", "r²SCAN+rVV10": 1.009, "r²SCAN": 1.044, "PBEsol": 0.965, "LDA": 0.99, "one-shot HSE06": 0.974, "HSE06": 0.977}], "agreement": {"margin": 0.03, "all methods": {"on_each_member's_sign": {"agree": 3, "disagree": 0}, "on_each_pair's_order": {"agree": 3, "disagree": 0}}, "r²SCAN against r²SCAN+rVV10": {"on_each_member's_sign": {"agree": 3, "disagree": 0}, "on_each_pair's_order": {"agree": 3, "disagree": 0}, "mean_difference": 0.035, "mean_absolute_difference_as_percent_of_the_mean_size": 3.5, "mean_absolute_difference_in_changes_between_members_as_percent_of_their_mean_size": 2.9}, "PBEsol against r²SCAN+rVV10": {"on_each_member's_sign": {"agree": 3, "disagree": 0}, "on_each_pair's_order": {"agree": 3, "disagree": 0}, "mean_difference": -0.044, "mean_absolute_difference_as_percent_of_the_mean_size": 4.4, "mean_absolute_difference_in_changes_between_members_as_percent_of_their_mean_size": 20.0}, "LDA against r²SCAN+rVV10": {"on_each_member's_sign": {"agree": 3, "disagree": 0}, "on_each_pair's_order": {"agree": 3, "disagree": 0}, "mean_difference": -0.0187, "mean_absolute_difference_as_percent_of_the_mean_size": 1.8, "mean_absolute_difference_in_changes_between_members_as_percent_of_their_mean_size": 18.6}, "one-shot HSE06 against r²SCAN+rVV10": {"on_each_member's_sign": {"agree": 3, "disagree": 0}, "on_each_pair's_order": {"agree": 3, "disagree": 0}, "mean_difference": -0.0353, "mean_absolute_difference_as_percent_of_the_mean_size": 3.5, "mean_absolute_difference_in_changes_between_members_as_percent_of_their_mean_size": 10.0}, "HSE06 against r²SCAN+rVV10": {"on_each_member's_sign": {"agree": 3, "disagree": 0}, "on_each_pair's_order": {"agree": 3, "disagree": 0}, "mean_difference": -0.0327, "mean_absolute_difference_as_percent_of_the_mean_size": 3.2, "mean_absolute_difference_in_changes_between_members_as_percent_of_their_mean_size": 14.3}}}, {"quantity": "the mean surface stress, in N/m", "methods_and_checks": ["Single points, in VASP unless another code is named, on r²SCAN+rVV10 structures that the learned potential PET-MAD searched, at 0 K with static nuclei. One-shot HSE06 is HSE06's energy and levels on r²SCAN+rVV10's orbitals, without self-consistency. It hasn't been checked against measurements. A search with twice the effort, from another seed, found a lower form, by over 0.02 J/m², in 3 of 34 films with an ending or moved ions that keep their phase. The largest gain was 0.09 J/m², or 8% of their mean surface energy. The records give the forms so found, but a film with no such start may have missed as much."], "members": [{"member": "HfO2", "r²SCAN+rVV10": 0.73}, {"member": "ZrO2", "r²SCAN+rVV10": 0.84}, {"member": "Hf0.5Zr0.5O2", "r²SCAN+rVV10": 0.74}]}]}